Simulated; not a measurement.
{"formula": "HfZrO4", "space_group": "P-1", "property": "point defect", "of": {"defect": "O vacancy", "site": ["O", "2i", 0.429, 0.1673, 0.3436]}, "method": {"name": "HSE06 supercell at one k-point, with the atoms relaxed from where r²SCAN left them after a search in PBEsol, and corrected for its size, with r²SCAN's changes of energy in a larger supercell of 144 atoms", "program": "VASP 6.6.1, with our DFT code for the band gap and the permittivities, and pydefect 0.10.1 for the correction", "known_error": "Seven anion vacancies' levels were 0.5 eV from measured ones on average; those tests had no larger supercell and no relaxation in the hybrid."}, "notes": ["An element's sites are numbered in the order in which the structure lists them.", "The remaining notes are on the crystal's structure and ground state.", "The gap in r²SCAN is typically 20 to 30% too narrow, by our tests."], "caution": "Some of these results are doubtful; see the notes after them.", "structure": {"cell": {"a": 5.134, "b": 5.204, "c": 5.313, "alpha": 89.89, "beta": 80.57, "gamma": 89.85}, "sites": [["Hf", "2i", 0.223, 0.4588, 0.2084], ["Zr", "2i", 0.2246, 0.0427, 0.7095], ["O", "2i", 0.0505, 0.7553, 0.9783], ["O", "2i", 0.052, 0.7404, 0.4781], ["O", "2i", 0.429, 0.1673, 0.3436], ["O", "2i", 0.4319, 0.3343, 0.8448]], "relaxed_in": "r²SCAN", "starting_structure": "an ordered model of a disordered alloy, made by putting other elements into a structure from the Materials Project or the Crystallography Open Database and relaxing it with the learned potential PET-OMat"}, "values": {"host_band_gap_eV": 5.43, "stable_charges": [2, 1, 0], "further_charges_may_be_stable": true, "transition_levels": [{"charges": "+2/+1", "above_valence_band_eV": 3.63, "below_conduction_band_eV": 1.8}, {"charges": "+1/0", "above_valence_band_eV": 4.11, "below_conduction_band_eV": 1.32}], "capture_of_a_carrier": {"charge_before": 1, "captures": "hole", "zero_phonon_line_eV": 3.63, "relaxation_energy_eV": 1.21, "mean_phonon_energy_meV": 52, "huang_rhys_factor": 23.1, "classical_barrier_to_nonradiative_capture_eV": 1.22, "emission_peak_if_radiative_eV": 2.42, "emission_width_at_300_K_eV": 0.68}}, "ground_state": {"method": "r²SCAN", "program": "our DFT code", "energy_above_hull_meV_per_atom": 0, "magnetic_order": "none"}, "notes_on_the_results": {"notes": ["Charges from +2 to 0 were calculated, in a supercell of 72 atoms whose images lie 9.5 Å apart. There, at one mean-value k-point, away from Γ, VASP relaxed 27 defect structures with PBEsol, and then, with r²SCAN, the best at each charge that the defect held. A relaxation stops, often at its first step in the second functional, once it is predicted to gain under 4 meV more in the first or 8 meV in the second, and that gain is counted. One that runs out of steps may have up to 50 meV left. The size correction (after Kumagai and Oba) uses a static permittivity of 16 to 21 by axis. Each of three sites of O had its own search through the charges. The numbers here are for the site O3, on which the defect costs least in r²SCAN, to within 0.1 eV, in mid-gap. Of the four sites that O has, only three were calculated.", "VASP then relaxed the perfect cell and three of the defect's structures in HSE06, on the same lattice. The perfect cell's atoms moved by up to 0.01 Å, which gained 0.03 eV, and the defect's structures were given the same moves beforehand. The valence-band top is the perfect cell's highest level, moved by r²SCAN's step from its k-point to the true top. The gap of 5.43 eV is HSE06's by our DFT code on r²SCAN's structure, plus the 0.05 eV by which relaxing widened it at the cell's k-point. These values leave out spin–orbit coupling, which hardly changes the ground state's gap.", "With r²SCAN, VASP also relaxed the states that are stable or nearly so in a larger supercell, of 144 atoms whose images lie 12.4 Å apart, and corrected them likewise. That changed their energies by +0.01 eV at +2, +0.01 eV at +1 and +0.01 eV at 0. HSE06 wasn't run in that cell, and its energies at those charges are given the same changes.", "As the Fermi level rises through the gap, the defect's charge goes from +2 to +1, then 0. (+2/+1) lies 3.63 eV above the valence-band top and 1.80 eV below the conduction-band bottom. (+1/0) lies 4.11 eV above the valence-band top and 1.32 eV below the conduction-band bottom.", "Counting from the valence-band top, the study from r²SCAN's energies, in HSE06's gap of 5.38 eV on r²SCAN's structure, has (+2/+1) at 3.48 eV; (+1/0) at 4.04 eV.", "At a charge of +2, its nearest Hf (at first 2.05 Å away) moves about 0.25 Å outwards, and its 2 nearest Zr (at first 2.06 to 2.14 Å away) move about 0.2 Å outwards. At a charge of +1, with one unpaired electron and 78% of the atoms' spin on two Zr and one Hf, its nearest Hf (at first 2.05 Å away) moves about 0.15 Å outwards, and its 2 nearest Zr (at first 2.06 to 2.14 Å away) move about 0.1 Å outwards. At a charge of 0, its nearest Hf (at first 2.05 Å away) moves about 0.05 Å inwards, and its 2 nearest Zr (at first 2.06 to 2.14 Å away) move by under 0.05 Å on average.", "The defect's own relaxation in HSE06 gained 0.02 eV at +2, 0.00 eV at +1 and 0.01 eV at 0.", "At a charge of +1 the defect can capture a hole from the valence-band top, which frees 3.63 eV. The atoms then move, by 3.0 amu^½ Å in mass-weighted distance, and give 1.21 eV to phonons, so the emission peaks at 2.42 eV. Of that relaxation, 0.35 eV is the correction for the cell's size, mostly for the ions' polarisation beyond it. The motion and its forces are only those within the cell. By the forces that set off that motion, the phonons' mean energy is 52 meV, and so the Huang–Rhys factor is 23. That makes the band 0.59 eV wide at half its height in the cold, and 0.68 eV at 300 K. The two states' parabolas cross 1.2 eV up, which is the classical barrier to capture without light. Any error in HSE06's gap passes into these energies. Stiff modes rule the phonons' mean energy, so the Huang–Rhys factor is a lower bound. In our one test, HSE06 put the emission of C in GaN 0.6 eV too low.", "No run was made at a negative charge, since the search stops where PBEsol shows no level of the defect's own for more electrons, so such a state isn't ruled out.", "The levels on the other sites are only for information, and are from r²SCAN's energies in the first supercell, counted from HSE06's valence-band top. On O2 it costs 0.48 eV more in mid-gap, and has (+2/+1) at 3.34 eV; (+1/0) at 3.70 eV; (0/−1) at 4.97 eV; (−1/−2) at 5.36 eV. On O1 it costs 0.82 eV more in mid-gap, and has (+2/+1) at 3.14 eV; (+1/0) at 3.56 eV; (0/−1) at 4.93 eV; (−1/−2) at 5.28 eV. Another site is within 0.1 eV of the cheapest somewhere in the gap, and its donor, acceptor and deepest levels may differ from the reported site's by over 0.25 eV, so the real crystal may have both sites' levels.", "HSE06 often makes so wide a gap too narrow, by a few tenths of an eV or, in the widest, by over 2 eV, so levels may lie further from one edge or both than is given, and one just inside the true gap may be missed."]}, "run_times": {"this_property": ["Our DFT code, r²SCAN single point (12 atoms, 72 k-points): 6 s on 4 vCPUs (AMD EPYC).", "Our DFT code, HSE06 single point with band energies (12 atoms, 48 k-points, bands at 5 k-points): 41 s on 16 vCPUs (AMD EPYC).", "Our DFT code, r²SCAN single point with band energies (12 atoms, 160 k-points, bands at 4 k-points): 9 s on 4 vCPUs (AMD EPYC).", "Our DFT code, r²SCAN DFPT Γ-point phonons, permittivity and Born charges with their ground state (12 atoms, 72 k-points, further k-points of its own for the field's response): 25 s on 16 vCPUs (AMD EPYC).", "pydefect, finite-size charge corrections, 37 runs: 2 to 3 s each on 4 vCPUs, summing to 1.7 min.", "Its runs, timed or not, include those on the perfect crystal, and the semilocal search for the defect's structures."]}}